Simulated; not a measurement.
{"formula": "Ba2Pd6InAs", "space_group": "R-3m", "property": "plasma frequency and Fermi velocity", "method": {"name": "r²SCAN", "program": "The DFT code and BoltzTraP2 26.3.1", "known_error": "In our tests on 28 metals, its plasma frequencies missed the measured ones by 13% in the median and were mostly too high, most of all in the magnets Fe and FeSn, at 1.7 and 2.6 times the measured."}, "notes": ["BoltzTraP2 interpolated the bands from 1834 irreducible k-points. The sums over the Fermi surface are at 300 K, without spin–orbit coupling. The plasma frequency is Drude's, unscreened. All electrons are taken to have one mean free path λ, which isn't calculated. Correlations that make electrons heavier are left out."], "caution": "Some of these results are doubtful; see the notes after them.", "values": {"plasma_frequency_eV": 1.01, "rms_fermi_velocity_1e5_m_per_s": 2.47, "resistivity_times_mean_free_path_1e-16_ohm_m2": 153, "lowest_plasma_frequency_eV": 0.78, "highest_plasma_frequency_eV": 1.11, "resistivity_times_mean_free_path_along_best_axis_1e-16_ohm_m2": 133, "resistivity_times_mean_free_path_along_worst_axis_1e-16_ohm_m2": 220}, "structure": {"cell": {"a": 6.684, "c": 17.975}, "sites": [["Ba", "6c", 0, 0, 0.2791], ["Pd", "18h", 0.1373, 0.8627, 0.1179], ["In", "3a", 0, 0, 0], ["As", "3b", 0, 0, 0.5]], "relaxed_in": "r²SCAN", "starting_structure": "a calculated one from the Alexandria database"}, "ground_state": {"method": "r²SCAN", "program": "dft", "energy_above_hull_meV_per_atom": 50, "magnetic_order": "none"}, "notes_on_the_results": {"notes": ["The plasma frequency is 1.11 eV in the ab plane and 0.78 along c, with a root mean square of 1.01. On their own k-mesh, these sums have 0.15 states per eV and atom at the Fermi level.", "The resistivity times λ is 133 × 10⁻¹⁶ Ω m² in the ab plane and 220 along c, with a harmonic mean of 153.", "In this method it has few carriers, whose number rests on a slight overlap of the bands, so these figures are only rough."]}, "run_times": {"this_property": ["r²SCAN single point with band energies (10 atoms, 6×6×6 k-mesh, bands at 44 k-points): 18 s on 4 vCPUs (AMD EPYC).", "r²SCAN single point with band energies, 9 runs (10 atoms, 6×6×6 k-mesh): from 12 s (bands at 111 k-points) to 32 s (bands at 917 k-points) on 16 vCPUs (AMD EPYC), summing to 3.4 min.", "BoltzTraP2, band interpolation and Boltzmann transport, 5 runs (10 atoms, 4 bands): from 3 s (288 irreducible k-points) to 20 s (1,834 irreducible k-points) on 4 vCPUs (AMD EPYC), summing to 36 s.", "Together these used 57 vCPU-minutes."]}}